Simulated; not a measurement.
{"formula": "NaBrO3", "space_group": "P2_13", "property": "the electronic and static permittivities, Born charges and optical vibrations at Γ", "method": {"name": "the dielectric response, starting from the crystal as relaxed in PBEsol", "program": "our DFT code", "run_in": "PBEsol", "as_run": ["Our DFT code calculated the response to a field and the vibrations at Γ by perturbation theory in PBEsol, for the relaxed crystal."], "by_quantity": ["birefringence: PBEsol, of the electrons alone, at long wavelengths; in size", "refractive index: PBEsol, of the electrons alone, at long wavelengths"], "in_general": "Perturbation theory gives the electronic permittivity and, except in most magnets, the Born charges. Where it can't take the ground state's functional, another stands in. Harmonic vibrations give the ions' part. Against measurements, r²SCAN's electronic permittivity was typically 5% off (HSE06's 2%), at worst 31% high or 66% low, and the top frequency 3%. Across 120 crystals, r²SCAN's static permittivity was typically 4% off below 20, and 21% above. Our DFT code gives the electrons' response and force constants. A repeat uses VASP. Our own scripts take slopes where runs give only forces or Berry phases, impose symmetry and sum rules, find the modes, and apply Gonze and Lee's formulas."}, "notes": ["Our DFT code calculated the response to a field and the vibrations at Γ by perturbation theory in PBEsol, for the relaxed crystal."], "structure": {"cell": {"a": 6.681}, "sites": [["Na", "4a", 0.0779, 0.0779, 0.0779], ["Br", "4a", 0.4037, 0.4037, 0.4037], ["O", "12b", 0.009, 0.2161, 0.403]], "relaxed_in": "PBEsol", "starting_structure": "a measured one from the Crystallography Open Database"}, "values": {"electronic_permittivity": 2.86, "static_permittivity": 6.4, "refractive_index": 1.692, "birefringence": 0, "lowest_optical_vibration_at_Γ_in_cm⁻¹": 67, "highest_vibration_at_Γ_without_the_longitudinal_shift_in_cm⁻¹": 806, "highest_vibration_at_Γ_with_the_longitudinal_shift_in_cm⁻¹": 823}, "notes_on_the_results": {"notes": ["Electronic permittivity ε∞, with the ions held: 2.86. Well below the gap and above the vibrations, the mean gives a refractive index of 1.692.", "Born charges in e, as means over directions: Na +1.18, Br +2.63 (principal values +2.05, +2.92 and +2.92), O −1.27 (principal values −2.16, −0.84 and −0.80).", "Static permittivity, with the ions free and the cell held: 6.42. Of the 3.56 that the ions add to the mean, 0.76 comes from the vibration at 152 cm⁻¹ (kinetic energy 53% Na and 41% O), 0.64 from that at 136 cm⁻¹ (56% O and 41% Na) and 0.62 from that at 76 cm⁻¹ (51% Br, 32% O and 18% Na). The polar vibrations' mean frequency, weighted by what each adds and taken over inverse squares, is 129 cm⁻¹.", "Optical vibrations at Γ, without the longitudinal shift, run from 67 to 806 cm⁻¹, and number 57. The lowest one's kinetic energy is 46% Br, 39% O and 15% Na, and the highest one's 86% O and 14% Br. With the field that a long polar wave brings, the highest frequency in any direction is 823 cm⁻¹, and that vibration's kinetic energy is 80% O and 20% Br."]}, "run_times": {"this_calculation": ["Our DFT code, PBEsol DFPT Γ-point phonons, permittivity and Born charges with their ground state (20 atoms, 32 k-points, 32-point k-mesh for the field's response in a reduced basis): 56 s on 16 vCPUs (AMD EPYC)."]}}